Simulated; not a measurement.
{"formula": "NaLaFeWO6", "space_group": "P2_1", "property": "a calculation that gave no result", "of": {"calculation": "piezoelectricity"}, "method": {"name": "piezoelectricity, for the crystal as relaxed in r²SCAN+U (U = 2.5 eV on Fe and 3 eV on W)", "program": "dft"}, "notes": ["Perturbation theory here doesn't take r²SCAN+U with spin. So this calculation moves atoms for the vibrations and the Born charges, and takes the electronic permittivity from HSE06, or failing that from PBEsol. It also repeats the whole in PBEsol, for comparison.", "The remaining notes are on the crystal's structure and ground state.", "In our tests on oxides, the gap in r²SCAN with a U missed measured ones by 0.5 eV on average, and was about as often too wide as too narrow.", "With spin–orbit coupling a gap in r²SCAN+U is usually too narrow, so it needn't be nearer the real one than the gap without.", "r²SCAN+U can choose the wrong magnetic order, or give one to a crystal that really has none."], "caution": "The crystal's structure or ground state is in some doubt; see the notes after the results.", "structure": {"cell": {"a": 5.594, "b": 5.629, "c": 7.818, "beta": 90.08}, "sites": [["Na", "2a", 0.2411, 0, 0.4997], ["La", "2a", 0.2555, 0.9378, -0.0006], ["Fe", "2a", 0.2506, 0.47, 0.2545], ["W", "2a", 0.2489, 0.4728, 0.7312], ["O", "2a", 0.0198, 0.777, 0.2804], ["O", "2a", 0.0629, 0.7508, 0.718], ["O", "2a", 0.1717, 0.4879, 0.9963], ["O", "2a", 0.3349, 0.4523, 0.507], ["O", "2a", 0.4556, 0.2117, 0.8018], ["O", "2a", 0.485, 0.1786, 0.1981]], "relaxed_in": "r²SCAN+U (U = 2.5 eV on Fe and 3 eV on W)", "starting_structure": "a calculated one from the Materials Project"}, "ground_state": {"method": "r²SCAN+U", "program": "dft", "energy_above_hull_meV_per_atom": 0, "magnetic_order": "antiferromagnetic"}, "notes_on_the_results": {"notes": ["Under a small strain the magnetic atoms' orbitals changed their filling, so the response couldn't be followed.", "The remaining notes are on the crystal's structure and ground state.", "The lowest calculated mixture of competing phases rests on the fitted energy of Fe, with which that metal's compounds are usually off by 0.1 eV for each of its atoms, and seldom by over 0.3. Alloys and other metal-rich compounds of Fe are left out in r²SCAN+U, and one of them might lower the mixture.", "The ground state's band edges weren't searched for again with spin–orbit coupling, so its gap with that may be too wide."]}, "run_times": {"this_calculation": ["r²SCAN+U finite-difference Γ-point phonons with their ground state (40 atoms, 32 k-points, spin-polarised): 46 min on 16 vCPUs (AMD EPYC).", "r²SCAN+U single point with Berry-phase polarisation, 67 runs (40 atoms, 45 k-points, spin-polarised): 35 s to 2.3 min each on 16 vCPUs (AMD EPYC), summing to 1.8 h.", "HSE06 single point (40 atoms, 12 k-points, spin-polarised): 32 min on 16 vCPUs (AMD EPYC).", "HSE06 DFPT permittivity and Born charges with their ground state (40 atoms, 12 k-points, further k-points of its own for the field's response, spin-polarised): 13 min on 32 vCPUs (AMD EPYC).", "Together these used 57 vCPU-hours."]}}